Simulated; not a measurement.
{"formula": "ScVO4", "space_group": "I4_1/amd", "property": "surface energy and band edges", "of": {"face": "(1 0 1)", "termination": "Sc, with 2 O at 0.33 Å beneath it as cut"}, "method": {"name": "r²SCAN on a slab, with HSE06 for the band edges that are marked so", "program": "dft", "known_error": "In our tests on ten faces, ionisation energies were on average 0.4 eV off in HSE06 and 0.8 in r²SCAN, and up to 1.1 and 1.7 too low (MgO), and seven faces' affinities 0.3 and 0.4 eV off on average, and up to 0.9 and 1.2; the surface energy is untested."}, "notes": ["The band edges are the crystal's own, and leave out the face's states in the gap.", "The cut breaks 19.4 Sc–O (2.13 to 2.36 Å) bonds per nm², for the two new faces together.", "The slab is bare and stoichiometric. A learned potential (PET-OMat) chose its cut and starting positions, from which r²SCAN relaxed it, with its middle held. A reconstruction may have been missed.", "The remaining notes are on the crystal's structure and ground state.", "In our tests on thirteen oxides of pentavalent V, the gap in r²SCAN was from 13% narrower than the measured one to 30% wider, and more often wider."], "caution": "Some of these results are doubtful; see the notes after them.", "structure": {"origin_choice": 2, "cell": {"a": 6.78, "c": 6.118}, "sites": [["Sc", "4a", 0, 0.75, 0.125], ["V", "4b", 0, 0.25, 0.375], ["O", "16h", 0, 0.0571, 0.197]], "relaxed_in": "r²SCAN", "starting_structure": "a measured one from the Crystallography Open Database", "slab": {"atoms": 60, "thickness_A": 22.7, "surface_cell": {"a": 5.69, "b": 5.69, "gamma": 106.8}}}, "values": {"surface_energy_J_per_m2": 0.82, "ionisation_energy_eV": 6.89, "electron_affinity_eV": 3.87, "ionisation_energy_hse06_eV": 7.59, "electron_affinity_hse06_eV": 3.42, "gap_at_face_eV": 2.75, "filled_surface_states_above_valence_top_eV": 0.27, "tensile_surface_stress_averaged_over_directions_N_per_m": 0.1, "outer_atoms_move_out_from_slab_middle_A": {"Sc": -0.41}}, "ground_state": {"method": "r²SCAN", "program": "dft", "energy_above_hull_meV_per_atom": 0, "magnetic_order": "none"}, "notes_on_the_results": {"notes": ["The surface stress isn't converged with thickness: a thinner slab gives -0.4 N/m."]}, "run_times": {"this_property": ["The learned potential PET-OMat, first guess at the structure, which DFT may not use (12 atoms): 16 s on 4 vCPUs (AMD EPYC).", "The learned potential PET-OMat, screening and relaxations of candidate slabs, 3 runs (at most 128 atoms): from 87 s (1 face) to 10 min (13 faces) on 16 vCPUs (AMD EPYC), summing to 16 min.", "r²SCAN relaxation in a fixed cell, 6 runs (cell with vacuum): from 62 s (60 atoms, 9 k-points, 6 steps) to 27 min (144 atoms, 6 k-points, 8 steps) on 16 vCPUs, summing to 41 min.", "r²SCAN single point, 7 runs (cell with vacuum): from 8 s (36 atoms, 16 k-points) to 96 s (144 atoms, 6 k-points) on 16 vCPUs, summing to 4.8 min.", "r²SCAN single point, 5 runs: from 5 s (12 atoms, 96 k-points) to 21 s (36 atoms, 9 k-points, cell with vacuum) on 4 vCPUs (AMD EPYC), summing to 60 s.", "r²SCAN single point with band energies, 3 runs (cell with vacuum): from 44 s (60 atoms, 16 k-points, bands at 24 k-points) to 9.8 min (144 atoms, 6 k-points, bands at 14 k-points) on 16 vCPUs, summing to 12 min.", "r²SCAN single point with band energies, 2 runs (12 atoms, bands at 1 k-point): 2 s (32 k-points) and 2 s (45 k-points) on 4 vCPUs (AMD EPYC).", "HSE06 single point, 3 runs: from 15 s (12 atoms, 32 k-points) to 5.2 min (36 atoms, 9 k-points, cell with vacuum) on 16 vCPUs (AMD EPYC), summing to 8.6 min.", "HSE06 single point (96 atoms, 2 k-points, cell with vacuum): 8.2 min on 32 vCPUs (AMD EPYC).", "Together these used 26 vCPU-hours.", "These runs were for 3 cuts of its faces together."]}}